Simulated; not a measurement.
{"formula": "ZrSe3", "space_group": "P2_1/m", "property": "Raman spectrum", "method": {"name": "harmonic modes at Γ, from force constants by displacements in r²SCAN+rVV10, and Born charges and Raman tensors by perturbation theory in r²SCAN, with Placzek's formula for a powder's areas at 532 nm and 300 K, off resonance", "program": "The DFT code, with our own scripts for the modes, their symmetries and their areas", "known_error": "In our tests on 40 insulators, half of 110 measured Raman lines were met within 1.4%, and nine in ten within 7%; the line of largest area was the one that is measured strongest in 8 of 10 crystals (whose spectra we took from memory), and no efficiency was set against a measured one."}, "notes": ["Strongest means of largest area. Widths aren't calculated, and a narrow line may stand taller."], "caution": "Some of these results are doubtful; see the notes after them.", "values": {"lines_allowed_by_symmetry": 12, "strongest_line_cm-1": 302, "strongest_line_percent_of_area": 47, "strongest_line_efficiency_1e-9_per_cm_per_sr": 40000, "total_efficiency_1e-9_per_cm_per_sr": 85000, "lines": [{"frequency_cm-1": 48, "symmetry": "Ag", "area_percent_of_strongest": null, "kinetic_energy_and_motion": "Se 96%; shifts Se₂ groups"}, {"frequency_cm-1": 69, "symmetry": "Bg", "area_percent_of_strongest": "<1", "kinetic_energy_and_motion": "Se 81%, Zr 19%; shifts Se₂ groups"}, {"frequency_cm-1": 71, "symmetry": "Bg", "area_percent_of_strongest": 2, "kinetic_energy_and_motion": "Se 94%; turns Se₂ groups"}, {"frequency_cm-1": 76, "symmetry": "Ag", "area_percent_of_strongest": "<1", "kinetic_energy_and_motion": "Se 65%, Zr 35%"}, {"frequency_cm-1": 107, "symmetry": "Ag", "area_percent_of_strongest": 6, "kinetic_energy_and_motion": "Se 80%, Zr 20%; shifts Se₂ groups"}, {"frequency_cm-1": 134, "symmetry": "Bg", "area_percent_of_strongest": 2, "kinetic_energy_and_motion": "Se 100%"}, {"frequency_cm-1": 176, "symmetry": "Ag", "area_percent_of_strongest": 6, "kinetic_energy_and_motion": "Se 90%"}, {"frequency_cm-1": 178, "symmetry": "Ag", "area_percent_of_strongest": 6, "kinetic_energy_and_motion": "Se 91%"}, {"frequency_cm-1": 184, "symmetry": "Bg", "area_percent_of_strongest": 3, "kinetic_energy_and_motion": "Zr 75%, Se 25%; stretches Zr–Se"}, {"frequency_cm-1": 211, "symmetry": "Ag", "area_percent_of_strongest": 1, "kinetic_energy_and_motion": "Zr 51%, Se 49%; stretches Zr–Se"}, {"frequency_cm-1": 228, "symmetry": "Ag", "area_percent_of_strongest": 83, "kinetic_energy_and_motion": "Zr 58%, Se 42%; stretches Zr–Se"}, {"frequency_cm-1": 302, "symmetry": "Ag", "area_percent_of_strongest": 100, "kinetic_energy_and_motion": "Se 87%; stretches Se–Se"}], "optical_modes_by_where_symmetry_allows_them": {"Raman": "8Ag + 4Bg", "infrared": "3Au + 6Bu"}, "mean_electronic_permittivity": 9.3}, "structure": {"cell": {"a": 5.438, "b": 3.762, "c": 9.494, "beta": 97.56}, "sites": [["Zr", "2e", 0.2144, 0.25, 0.3435], ["Se", "2e", 0.0446, 0.25, 0.8267], ["Se", "2e", 0.6141, 0.25, 0.8326], ["Se", "2e", 0.737, 0.25, 0.4456]], "relaxed_in": "r²SCAN+rVV10", "starting_structure": "a measured one from the Crystallography Open Database"}, "measured": ["The measured highest Raman-active phonon that isn't an LO mode is 302 cm⁻¹, at 300 K, by Raman scattering (Xu et al., Micromachines, 2022).", "A measured frequency includes anharmonicity, which a harmonic one leaves out, and a mode that the measurement doesn't see can lie higher."], "ground_state": {"method": "r²SCAN+rVV10", "program": "dft", "energy_above_hull_meV_per_atom": 0, "magnetic_order": "none"}, "notes_on_the_results": {"notes": ["Its lines under 50 cm⁻¹ aren't counted among the strongest, in the shares or in the efficiencies. They lie close to the laser's own line, and their areas go nearly as the inverse square of an unsure frequency. As calculated, and in percent of the strongest line above 50 cm⁻¹, the area is under 1 at 48 cm⁻¹.", "The line at 228 cm⁻¹ is 83% as strong as the strongest, so a small error could make them change places.", "With a least direct gap of only 0.90 eV in r²SCAN+rVV10, the Raman strengths are rough, and in our test a gap of 1.2 eV gave ZnO the wrong strongest line. They grow fast as a gap narrows, so any error in the gap shows in them, and a laser of 2.33 eV that is near the real gap, or above it, gives other strengths, by resonance.", "A separate calculation of its harmonic spectrum, by frozen waves, found no imaginary mode at its own wavevectors.", "The remaining notes are on the crystal's structure and ground state.", "At its size, the gap in r²SCAN+rVV10 is typically 20 to 40% too narrow, by our tests, and can be under half the real one."]}, "run_times": {"this_property": ["r²SCAN+rVV10 finite-difference Γ-point phonons with their ground state (8 atoms, 120 k-points): 54 s on 16 vCPUs (AMD EPYC).", "r²SCAN DFPT permittivity and Born charges with their ground state (8 atoms, 120 k-points, 480-point k-mesh for the density and further k-points of its own for the field's response): 1.9 min on 16 vCPUs (AMD EPYC).", "r²SCAN DFPT Raman tensors and χ⁽²⁾ with their ground state (8 atoms, 90 k-points, 840-point k-mesh for the density and further k-points of its own for the field's response): 14 min on 16 vCPUs (AMD EPYC).", "Together these used 4.3 vCPU-hours."]}}